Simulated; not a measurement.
{"film": "amorphous HfAl₂O₅", "guest": "Mg", "charge": "+2", "method": "Plane-wave PAW DFT in our DFT code, at Γ, in fixed periodic cells with one added atom of the guest. Many starts were proposed by a learned potential, and r²SCAN found every structure here, with a cutoff of 330 eV, coarse grids and a held total spin. Energies are single points at those structures, with a free spin and the program's search for lower electronic states, in r²SCAN, r²SCAN+rVV10 and PBEsol at 570 eV, and in HSE06 and DD-PBE0 at 510 eV. (The cutoffs are smooth, and the program's warnings quote their upper ends, 10% higher.) Another method may prefer another site, spin or path than r²SCAN's. DD-PBE0 is PBE0 with 1/ε∞ of exact exchange, here 0.3. A full shell with a wide gap was tested for a magnetic state only in r²SCAN. There is no spin–orbit coupling, and no thermal or zero-point term. A cell's highest filled and lowest empty Kohn–Sham levels are given where they lie at the guest, shifted for its images, which can put them outside the gap.", "cells": "The film is modelled by 6 periodic cells, with no surface, which were chosen from 8 for a low energy and a wide gap. First the learned potential PET-MAD-S 1.6 quenched them from the melt at a median rate of about 70 K/ps, with springs to keep hot anions from pairing. r²SCAN, in an earlier build of our DFT code, then aged each by keeping whichever of over 100 local disturbances lowered it, and r²SCAN+rVV10 relaxed it to zero stress. This record uses 2 of them.", "check_against_measurements": "This film and charge haven't been checked. In the method's main check, which it missed, singly charged ions' barriers in SiO₂ and As₂Se₃ were about a quarter too low. Six looser comparisons were from 56% too low to 31% too high, and four disputed or doubtful measurements were missed by factors of 2 to 9.", "known_errors": "Cells' barriers scatter by a median 21% of their mean. A missed chain leaves a barrier too high, and a missed site too low. Searched twice as hard from another seed, 11 barriers under 2.8 eV moved by a mean of 7% (37% at worst). Higher ones are usually too high: 11 moved by a mean of 12% (39% at worst), mostly downwards. The RPA, at r²SCAN's structures, differed from 113 full shells' barriers by a mean of 4%, and VASP's r²SCAN from 14 barriers by 1%. In cells four times as large, 9 barriers at charge +1 moved by a mean of 1.4%, and 3 other saddles weren't found again. Real films have rarer and deeper traps, and other defects, than a few small cells do.", "film_alone": {"atoms_in_a_cell": {"Al": 28, "Hf": 14, "O": 70}, "density_g_per_cm3": 5.83, "r²SCAN_permittivity_at_Γ_as_a_median_of_three_cells": {"static": 13.56, "optical": 3.38}, "gap_at_Γ_eV": {"r²SCAN": 4.77, "r²SCAN+rVV10": 4.72, "PBEsol": 4.12, "HSE06": 5.89, "DD-PBE0": 7.15}}, "definitions": "A cell's barrier is the highest top on the lowest chain of hops found that takes the guest from its lowest site to a site at least 10 Å away, and counts from the lowest site. The search, in r²SCAN, pulled the guest from the low sites in many directions, ran elastic bands between some of them, converged the saddles that mattered, and relaxed to both sides of each. The other methods were run only at the first site and r²SCAN's one or two highest tops, so they can miss their own highest. It's that atom's own barrier, with no field and no other defect. The charge is the whole cell's, and the barrier has no correction for its images. The film's strain energy is that of its atoms as they stand, with the guest taken away, over the untouched film. Its lasting change compares the last site with the first, each emptied and relaxed. Two of the film's atoms count as bonded up to 0.33 Å over their covalent radii's sum, unless both are Si, Ge, B or P and they share two or more N, O or C neighbours. A bond is listed as broken or made only if their distance also changes by over 0.5 Å, and a metal's contacts with metals, Si or Ge aren't listed.", "this_charge's_mean_energy_over_the_stablest_at_mid-gap_eV": {"r²SCAN": 0.0, "HSE06": 0.0}, "mean_barrier_eV": {"r²SCAN": 2.25, "r²SCAN+rVV10": 2.27, "PBEsol": 2.12, "HSE06": 2.15, "DD-PBE0": 2.14}, "methods_spread_percent_of_r²SCAN's": 7, "methods_agree_on_the_cells'_order": true, "rates": {"about": "log₁₀ of the rate a second of such a move, from each method's mean barrier, with an assumed prefactor of 10¹³ a second, no field, and the film and the charge unchanged. An error of 0.2 eV is 1.5 powers of ten at 400 °C.", "100 °C": {"r²SCAN": -17.4, "r²SCAN+rVV10": -17.7, "PBEsol": -15.6, "HSE06": -16.0, "DD-PBE0": -15.9, "r²SCAN's_slowest_and_fastest_cells": [-20.7, -14.0]}, "400 °C": {"r²SCAN": -3.8, "r²SCAN+rVV10": -4.0, "PBEsol": -2.9, "HSE06": -3.1, "DD-PBE0": -3.0, "r²SCAN's_slowest_and_fastest_cells": [-5.7, -2.0]}}, "by_cell": {"cell 1": {"search": "3 paths that a learned potential proposed, 409 pulls and 13 bands met 138 sites and 34 converged saddles, in 14,167 force calls, of which the last 4,016 gained little or nothing.", "barrier_eV": {"r²SCAN": 2.0, "r²SCAN+rVV10": 2.02, "PBEsol": 1.89, "HSE06": 1.97, "DD-PBE0": 2.0}, "r²SCAN": {"lowest_site": {"film's_bonds_changed": {"broken": {"Al–O": 11, "Hf–O": 4}, "made": {"Al–O": 5, "Hf–O": 5}}, "neighbours_Å": "O 1.91, O 2.01, O 2.01, O 2.04, O 2.09", "guest's_Bader_charge_e": 1.75, "cell's_moment_μB": 0, "film's_strain_energy_eV": 1.07, "atoms_within_3.6_Å_of_the_guest_xyz": "O -0.88 -1.47 -0.84; O 1.75 -0.95 -0.26; O -0.36 -0.25 1.96; O 1.11 1.41 -0.96; O -1.26 1.63 0.37; Al 0.26 2.60 0.08; Al -2.04 0.62 1.83; Hf 0.82 -2.56 -0.99; O 1.02 2.13 1.70; Al 0.93 0.75 2.73; Hf 3.09 0.63 -0.76; O -3.20 -0.38 0.76; O 0.31 -3.34 0.94; Hf -2.72 -2.14 -0.51; Al -2.20 2.67 -0.78; O -2.51 1.48 -2.04"}, "highest_top": {"distance_from_the_lowest_site_Å": 2.8, "film's_bonds_changed_since_then": {"broken": {"Al–O": 4, "Hf–O": 1}, "made": {"Al–O": 5}}, "neighbours_Å": "O 1.88, O 1.91, O 1.96, O 2.31, O 2.44, O 2.65", "guest's_Bader_charge_e": 1.75, "cell's_moment_μB": 0, "film's_strain_energy_eV": 2.9, "atoms_within_3.6_Å_of_the_guest_xyz": "O -1.39 0.57 -1.12; O 1.67 0.81 0.46; O -0.40 0.76 1.77; O -0.50 -2.19 -0.51; O 1.03 -0.26 -2.20; Al 1.22 0.24 2.28; O 1.02 -1.58 1.87; Hf -0.81 -0.91 -2.43; Al 1.00 -2.52 0.40; Al 1.08 2.53 0.79; O -2.66 -0.65 0.95; Al -2.08 0.58 2.10; Al -2.97 0.02 -0.63; O 2.33 -1.92 -0.54; O 0.59 3.01 -0.94"}, "hops": [{"top_eV": 1.28, "neighbours_at_the_top_Å": "O 1.88, O 1.92, O 1.97, O 2.03, O 2.50", "next_site_eV": 0.96, "neighbours_there_Å": "O 1.89, O 1.89, O 1.92, O 2.03", "guest_moves_Å": 1.5, "film's_largest_move_Å": 1.5, "lesser_sites_passed": 2}, {"top_eV": 2.0, "neighbours_at_the_top_Å": "O 1.88, O 1.91, O 1.96, O 2.31, O 2.44, O 2.65", "next_site_eV": 0.51, "neighbours_there_Å": "O 1.94, O 1.99, O 2.08, O 2.14, O 2.25", "guest_moves_Å": 4.3, "film's_largest_move_Å": 1.4, "lesser_sites_passed": 3}, {"top_eV": 0.74, "neighbours_at_the_top_Å": "O 1.96, O 2.02, O 2.15, O 2.32, O 2.36", "next_site_eV": 0.36, "neighbours_there_Å": "O 2.06, O 2.07, O 2.23, O 2.27, O 2.39, O 2.53", "guest_moves_Å": 2.1, "film's_largest_move_Å": 0.5}, {"top_eV": 1.91, "neighbours_at_the_top_Å": "O 1.93, O 1.96, O 1.98, O 2.04, O 2.60", "next_site_eV": 0.83, "neighbours_there_Å": "O 1.91, O 2.00, O 2.01, O 2.12, O 2.23", "guest_moves_Å": 5.9, "film's_largest_move_Å": 0.9, "lesser_sites_passed": 4}, {"top_eV": 1.36, "top_is": "the highest point of a pull or a band, as no saddle converged", "neighbours_at_the_top_Å": "O 1.86, O 1.95, O 2.00, O 2.28, O 2.35", "next_site_eV": 0.69, "neighbours_there_Å": "O 1.87, O 1.99, O 2.01, O 2.03", "guest_moves_Å": 0.4, "film's_largest_move_Å": 1.0, "lesser_sites_passed": 1}], "film's_bonds_changed_at_the_end": {"broken": {"Al–O": 2, "Hf–O": 1}, "made": {"Al–O": 1, "Hf–O": 1}}, "lasting_change_in_the_film_eV": 0.15}}, "cell 2": {"search": "10 paths that a learned potential proposed, 820 pulls and 33 bands met 203 sites and 64 converged saddles, in 25,074 force calls, of which the last 3,736 gained little or nothing. It had gone on from a lower site that was found after it first ended.", "barrier_eV": {"r²SCAN": 2.49, "r²SCAN+rVV10": 2.52, "PBEsol": 2.35, "HSE06": 2.33, "DD-PBE0": 2.27}, "r²SCAN": {"lowest_site": {"film's_bonds_changed": {"broken": {"Al–O": 8, "Hf–O": 6}, "made": {"Al–O": 7, "Hf–O": 4}}, "neighbours_Å": "O 1.98, O 2.09, O 2.10, O 2.14, O 2.27", "guest's_Bader_charge_e": 1.77, "cell's_moment_μB": 0, "film's_strain_energy_eV": 2.48, "atoms_within_3.6_Å_of_the_guest_xyz": "O 1.13 -1.06 1.24; O -1.48 -0.41 -1.41; O 1.25 -0.97 -1.39; O 0.53 2.07 -0.08; O -1.92 0.74 0.95; Al -2.79 0.41 -0.61; Hf 2.61 -1.85 0.09; Al 0.38 -2.51 -1.98; Hf -1.44 2.81 1.12; Al 2.27 2.47 0.20; Hf 1.44 0.31 -3.11; Al -0.05 3.13 -1.51; O -1.69 2.87 -1.04; Al -2.54 -0.08 2.42; O 0.38 2.06 -2.81; O -1.91 -1.66 2.49; O -0.02 2.43 2.60"}, "highest_top": {"distance_from_the_lowest_site_Å": 9.8, "film's_bonds_changed_since_then": {"broken": {"Al–O": 5, "Hf–O": 5}, "made": {"Al–O": 4, "Hf–O": 6}}, "neighbours_Å": "O 1.83, O 1.90, O 1.93, O 2.63", "guest's_Bader_charge_e": 1.75, "cell's_moment_μB": 0, "film's_strain_energy_eV": 3.05, "atoms_within_3.6_Å_of_the_guest_xyz": "O 0.06 -0.51 -1.76; O 0.28 1.86 0.29; O -0.93 0.04 1.70; O -2.49 -0.68 -0.52; Al -2.50 0.35 0.97; O 2.02 -1.77 -0.53; Al -1.38 -1.67 -1.83; Hf 1.34 1.63 1.96; O -0.52 -2.83 -0.30; O -1.40 1.78 -1.92; Al 1.00 -2.80 0.53; O 2.60 -0.27 1.68; Al -0.37 0.78 -3.04; O 0.62 -2.24 2.15; Hf 0.14 3.13 -1.29; O 1.15 1.89 -2.66; O 2.94 1.76 0.56; Hf 1.83 -1.39 -2.63; O -2.93 1.98 0.36"}, "hops": [{"top_eV": 0.52, "neighbours_at_the_top_Å": "O 1.90, O 2.01, O 2.25, O 2.32", "next_site_eV": 0.14, "neighbours_there_Å": "O 1.99, O 2.12, O 2.13, O 2.17, O 2.20", "guest_moves_Å": 1.8, "film's_largest_move_Å": 1.0, "lesser_sites_passed": 1}, {"top_eV": 1.72, "neighbours_at_the_top_Å": "O 1.94, O 1.96, O 1.98, O 2.54, O 2.56, O 2.66, Al 2.70", "next_site_eV": 1.28, "neighbours_there_Å": "O 2.02, O 2.02, O 2.04, O 2.07, O 2.31", "guest_moves_Å": 2.5, "film's_largest_move_Å": 1.4, "lesser_sites_passed": 4}, {"top_eV": 2.04, "neighbours_at_the_top_Å": "O 1.85, O 1.93, O 1.94, O 2.24", "next_site_eV": 0.32, "neighbours_there_Å": "O 2.00, O 2.05, O 2.08, O 2.10, O 2.18", "guest_moves_Å": 3.0, "film's_largest_move_Å": 0.7, "lesser_sites_passed": 1}, {"top_eV": 0.84, "neighbours_at_the_top_Å": "O 1.89, O 1.92, O 1.96, O 2.65", "next_site_eV": 0.59, "neighbours_there_Å": "O 1.95, O 1.99, O 2.11, O 2.13, O 2.28", "guest_moves_Å": 2.3, "film's_largest_move_Å": 0.5, "lesser_sites_passed": 1}, {"top_eV": 1.05, "neighbours_at_the_top_Å": "O 1.96, O 1.99, O 2.09, O 2.17, O 2.20", "next_site_eV": 0.75, "neighbours_there_Å": "O 1.96, O 2.00, O 2.10, O 2.12, O 2.23", "guest_moves_Å": 0.1, "film's_largest_move_Å": 1.2, "lesser_sites_passed": 1}, {"top_eV": 2.49, "neighbours_at_the_top_Å": "O 1.83, O 1.90, O 1.93, O 2.63", "next_site_eV": 2.08, "neighbours_there_Å": "O 1.87, O 1.89, O 2.03, O 2.08, O 2.15, Al 2.43", "guest_moves_Å": 2.6, "film's_largest_move_Å": 0.4}], "film's_bonds_changed_at_the_end": {"broken": {"Al–O": 5, "Hf–O": 4}, "made": {"Al–O": 4, "Hf–O": 6}}, "lasting_change_in_the_film_eV": 0.24}}}, "run_times": ["further relaxations at one charge, in r²SCAN at the searches' cutoff, in our DFT code, 2 runs (113 atoms): 62 to 69 s each on one H100.", "a stretch of the search for hops, in r²SCAN at the searches' cutoff, in our DFT code, 8 runs (113 atoms): 340 to 1,231 s each on one H100.", "searches for saddles and their ends with a learned potential, and not DFT, 6 runs (113 atoms): 220 to 623 s each on one shared H100.", "saddles from proposed paths, in r²SCAN at the searches' cutoff, in our DFT code, 3 runs (113 atoms): 68 to 89 s each on one H100.", "single points in r²SCAN, with the search for lower states, in our DFT code, 9 runs (112 to 113 atoms): 75 to 551 s each on 8 vCPUs (AMD EPYC 9755).", "single points in r²SCAN, then r²SCAN+rVV10, then PBEsol, with the search for lower states, in our DFT code, 5 runs (113 atoms): 138 to 166 s each on 8 vCPUs (AMD EPYC 9755).", "single points in HSE06, then DD-PBE0, with the search for lower states, in our DFT code, 5 runs (113 atoms): 18 to 28 s each on one H100.", "relaxations of the film with the guest taken out, in r²SCAN at the searches' cutoff, in our DFT code, 3 runs (112 atoms): 241 to 431 s each on 4 vCPUs (AMD EPYC 9755).", "bands that could complete a lower chain, in r²SCAN at the searches' cutoff, in our DFT code, 4 runs (113 atoms): 26 to 52 s each on one H100."]}